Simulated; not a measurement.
{"material": "amorphous SiO₂/largely crystalline HfO₂ with an oxide layer of 75% Ba and 25% Yb", "family": "dipole layers between amorphous silica and largely crystalline hafnia", "design": {"dopant": "Yb", "codopant": "Ba", "share": 75}, "added_cations_1e14_per_cm2": {"Ba": 5.44, "Yb": 1.81}, "method": "Learned potentials made this structure. NEP89 quenched the two films, and PET-MAD relaxed them, and then, with every mass set to 25 u, melted the middle of the stack at 5000 K, held it at 3200 K for 4.5 ps, cooled it to 1400 K in 9 ps and then to 100 K, and relaxed it. r²SCAN in VASP at 420 eV (PAW, Γ point, dipole correction) then relaxed it for up to 12 steps, towards 0.12 eV/Å. Atoms tagged 0 stayed where the potentials put them, and those tagged 2 moved as one body. A threshold shift is the vacuum step of a blank, which is the same stack with a layer of HfO₂, less this stack's. The learned potential is poor for open 4f shells, so it melted Lu in place of Yb, and only the DFT relaxation tells the two apart. There Yb is trivalent, with its 4f electrons held in the core, so their levels are left out of the gap. Our DFT code has no PAW file of Eu, Gd or Yb with 4f in the core, so VASP calculated these cells. The undoped ones are our DFT code's.", "check_against_measurements": "This method missed its check: for six elements, differences between mean shifts were 0.32 V off, where 0.25 was allowed and predicting no change gives 0.44. That supports a large change's direction, and not its size. The other quantities are unchecked. No measured shift was compared for Ba. No measured shift was compared for Yb.", "limits": "There is no silicon channel, gate metal or fixed charge, and the layer was put at the interface by hand. The potentials have no explicit long-range electrostatics. PET-MAD's energies favour large dipoles more than r²SCAN's do, so it probably exaggerates differences between layers. The slab's free faces can set its gap. The melt's height is fixed by an assumed volume for each oxide, which the added thickness mostly repeats.", "note": "This is one small glass. Its step scatters from glass to glass by 0.6 to 1.2 V, depending on the layer, so only the mean of many is a prediction. A state's shares are of its weight inside VASP's PAW spheres, and another division would give other shares.", "zero_of_the_shifts": "The blank only adds HfO₂ to HfO₂, which should shift nothing, yet its vacuum step lies 0.26 ± 0.05 V from that of the stack with no layer, for an unknown cause. So the zero of these shifts is unsure by about that much, and those from the blank were mostly more negative than the measured ones.", "threshold_shift_of_all_cells_V": {"mean": -1.179, "standard_error": 0.086, "cells": 127, "mean_from_the_stack_with_no_layer": -0.911}, "r2SCAN": {"vacuum_step_hafnia_less_silica_eV": -1.679, "slab_gap_eV": 3.359, "highest_filled_state_shares": {"Si": 0.0, "O": 0.96, "Hf": 0.0, "Ba": 0.03, "Yb": 0.01}, "lowest_empty_state_shares": {"Si": 0.0, "O": 0.15, "Hf": 0.85, "Ba": 0.0, "Yb": 0.0}, "threshold_shift_V": 0.079, "largest_force_left_eV_per_angstrom": 0.294, "dopants": {"Ba": {"effective_coordination_number": 4.74, "oxygen_bond_angstrom": 2.68, "share_of_its_oxygens_on_Si": 0.57, "share_of_its_oxygens_on_Hf": 0.52}, "Yb": {"effective_coordination_number": 5.04, "oxygen_bond_angstrom": 2.176, "share_of_its_oxygens_on_Si": 0.3, "share_of_its_oxygens_on_Hf": 0.6}}, "Si_O_Si_bridges": 42, "oxygens_on_one_Si": 12, "O_O_bonds": 0}, "structure_from_the_learned_potentials": {"cell_angstrom": [10.5, 10.5, 30.0], "elements": "Si Si Si Si O Si O O O O O O O O Si O Si O O O O Si Si O Si O Si Si O Si O Si O O Si O O Si Si O Si O O O Si O Si O O O O O O O O Si O O O Si O O O O O O Si O O O Si O O O O Hf Hf Hf O O Hf O Hf O Hf O O Hf O O Hf Hf O O Hf Hf O O Hf Hf O O O O Hf O O Hf O Hf O O Hf O O O O O O O Hf O O O O Hf Hf O O O O O Hf Hf O O O O O O O O Hf Hf O O Ba O Yb O Ba O O Ba Ba Yb O Ba Ba O O", "tags": "10110101010010101001100110010000001010010001110011011111001011010101111012222222211112211112212111111122111221212121221211121121221112221212222211111111111111111", "positions_angstrom": [[5.59, 10.187, 12.753], [0.029, 0.477, 6.477], [3.83, 1.257, 11.323], [1.274, 1.004, 10.058], [0.359, 4.674, 5.838], [10.068, 3.406, 10.964], [9.82, 3.483, 7.86], [5.733, 1.627, 16.542], [0.684, 6.24, 8.047], [6.229, 10.191, 8.915], [0.181, 1.954, 5.825], [3.672, 9.9, 8.129], [0.421, 4.655, 10.293], [10.15, 7.222, 5.848], [5.248, 3.403, 9.627], [7.643, 7.976, 5.926], [10.398, 5.981, 9.46], [6.54, 6.491, 7.724], [8.519, 3.264, 5.557], [6.633, 0.19, 11.592], [2.464, 7.71, 11.925], [5.299, 6.483, 8.736], [2.772, 0.63, 7.527], [4.396, 0.85, 12.806], [6.993, 0.598, 10.042], [7.267, 3.893, 7.779], [9.726, 9.904, 8.998], [5.399, 5.469, 14.04], [4.418, 3.445, 8.228], [9.18, 8.419, 6.353], [9.658, 9.838, 5.677], [4.358, 3.107, 6.658], [4.987, 6.878, 5.646], [2.139, 1.494, 8.755], [7.16, 4.683, 18.033], [1.559, 10.446, 6.685], [4.974, 8.718, 12.411], [0.732, 6.16, 6.417], [6.57, 6.749, 6.136], [5.051, 7.934, 9.465], [3.713, 6.039, 6.308], [9.44, 8.628, 7.972], [3.912, 6.239, 7.912], [6.408, 2.151, 9.72], [4.787, 9.537, 9.227], [5.444, 3.822, 13.968], [8.556, 4.02, 8.734], [9.779, 0.637, 7.921], [4.239, 10.456, 10.45], [0.181, 8.99, 12.531], [2.232, 6.563, 5.916], [0.115, 2.021, 10.354], [5.52, 5.079, 9.742], [8.511, 10.479, 9.94], [8.578, 3.406, 10.237], [0.786, 7.606, 11.988], [7.074, 5.351, 5.486], [8.817, 5.601, 9.057], [6.84, 6.14, 13.968], [9.993, 3.36, 6.248], [0.354, 6.442, 13.029], [2.21, 1.124, 11.411], [3.708, 4.437, 5.96], [0.651, 10.008, 9.785], [3.584, 1.677, 6.569], [6.391, 6.086, 18.368], [7.146, 3.866, 6.154], [4.244, 2.754, 10.798], [4.319, 6.154, 12.949], [0.159, 7.234, 10.466], [3.768, 7.704, 12.941], [5.812, 2.971, 5.924], [7.877, 8.82, 16.376], [0.714, 6.694, 24.461], [7.717, 6.694, 24.454], [4.217, 0.075, 22.984], [5.966, 2.74, 24.084], [7.716, 0.077, 22.985], [5.966, 4.21, 22.692], [9.468, 6.738, 22.499], [9.465, 2.739, 24.091], [7.674, 5.294, 20.933], [4.189, 0.998, 17.837], [5.414, 0.909, 19.684], [1.662, 9.89, 18.903], [5.967, 6.738, 22.498], [9.467, 4.21, 22.7], [6.899, 0.08, 16.044], [10.186, 8.758, 18.688], [8.068, 0.236, 18.364], [5.937, 2.616, 20.539], [7.717, 5.325, 22.981], [7.712, 3.887, 24.512], [0.113, 2.673, 19.753], [0.717, 5.327, 22.987], [9.352, 4.199, 20.373], [7.908, 10.449, 20.889], [7.749, 7.993, 20.086], [9.324, 1.077, 19.778], [2.197, 3.323, 20.297], [4.536, 5.594, 15.471], [0.707, 4.837, 20.928], [2.463, 1.49, 22.502], [2.465, 9.463, 22.7], [9.561, 9.775, 16.946], [5.623, 9.843, 17.591], [8.095, 2.605, 20.468], [0.714, 0.077, 22.987], [5.968, 1.487, 22.501], [6.585, 9.69, 19.422], [2.462, 6.741, 22.503], [0.2, 0.746, 17.982], [4.216, 5.326, 22.983], [7.08, 4.28, 16.493], [4.218, 6.692, 24.457], [8.737, 0.796, 15.722], [9.465, 9.462, 22.695], [4.217, 3.885, 24.51], [3.29, 2.418, 16.626], [5.967, 9.459, 22.694], [6.14, 6.613, 20.29], [0.23, 8.738, 15.823], [0.882, 7.63, 20.751], [0.716, 1.444, 24.462], [5.134, 8.276, 19.837], [9.686, 8.49, 20.67], [2.466, 2.739, 24.087], [2.554, 1.565, 19.139], [7.715, 9.136, 24.512], [0.713, 9.137, 24.512], [2.365, 7.731, 18.574], [4.128, 3.249, 20.815], [2.924, 7.618, 20.467], [2.465, 7.989, 24.088], [4.217, 9.134, 24.511], [0.716, 3.887, 24.514], [0.241, 10.357, 20.688], [7.716, 1.444, 24.461], [4.237, 5.987, 20.808], [4.215, 1.443, 24.456], [2.466, 4.212, 22.698], [9.466, 1.49, 22.505], [5.966, 7.988, 24.084], [9.465, 7.988, 24.085], [0.505, 3.941, 15.913], [10.134, 3.42, 12.546], [0.495, 6.291, 17.474], [2.866, 10.147, 17.286], [1.326, 2.691, 17.406], [8.763, 4.757, 18.518], [1.8, 4.577, 13.617], [6.345, 10.127, 14.174], [2.09, 4.277, 18.626], [4.361, 7.726, 16.826], [8.667, 3.396, 14.671], [5.058, 3.585, 16.02], [3.337, 8.229, 14.395], [8.622, 7.917, 13.909], [1.691, 10.114, 14.211], [2.987, 9.608, 20.315], [6.212, 3.6, 18.836]]}, "structure_after_r2SCAN": {"cell_angstrom": [10.5, 10.5, 30.0], "elements": "Si Si Si Si O Si O O O O O O O O Si O Si O O O O Si Si O Si O Si Si O Si O Si O O Si O O Si Si O Si O O O Si O Si O O O O O O O O Si O O O Si O O O O O O Si O O O Si O O O O Hf Hf Hf O O Hf O Hf O Hf O O Hf O O Hf Hf O O Hf Hf O O Hf Hf O O O O Hf O O Hf O Hf O O Hf O O O O O O O Hf O O O O Hf Hf O O O O O Hf Hf O O O O O O O O Hf Hf O O Ba O Yb O Ba O O Ba Ba Yb O Ba Ba O O", "tags": "10110101010010101001100110010000001010010001110011011111001011010101111012222222211112211112212111111122111221212121221211121121221112221212222211111111111111111", "positions_angstrom": [[5.5, 10.291, 12.689], [0.029, 0.477, 6.477], [3.792, 1.339, 11.261], [1.248, 1.022, 10.034], [0.359, 4.674, 5.838], [10.096, 3.436, 10.943], [9.82, 3.483, 7.86], [5.562, 2.028, 16.34], [0.684, 6.24, 8.047], [6.24, 10.198, 8.91], [0.181, 1.954, 5.825], [3.672, 9.9, 8.129], [0.423, 4.715, 10.297], [10.15, 7.222, 5.848], [5.254, 3.435, 9.616], [7.643, 7.976, 5.926], [10.374, 6.02, 9.447], [6.54, 6.491, 7.724], [8.519, 3.264, 5.557], [6.624, 0.254, 11.588], [2.311, 7.896, 11.748], [5.299, 6.483, 8.736], [2.772, 0.63, 7.527], [4.346, 0.975, 12.751], [6.994, 0.627, 10.029], [7.267, 3.893, 7.779], [9.726, 9.904, 8.998], [5.313, 5.747, 13.809], [4.418, 3.445, 8.228], [9.18, 8.419, 6.353], [9.658, 9.838, 5.677], [4.358, 3.107, 6.658], [4.987, 6.878, 5.646], [2.139, 1.494, 8.755], [7.043, 5.259, 17.733], [1.559, 10.446, 6.685], [4.858, 8.856, 12.29], [0.732, 6.16, 6.417], [6.57, 6.749, 6.136], [5.045, 7.949, 9.451], [3.713, 6.039, 6.308], [9.44, 8.628, 7.972], [3.912, 6.239, 7.912], [6.408, 2.18, 9.713], [4.791, 9.553, 9.224], [5.324, 4.102, 13.837], [8.556, 4.02, 8.734], [9.779, 0.637, 7.921], [4.25, 10.556, 10.396], [0.017, 9.162, 12.395], [2.232, 6.563, 5.916], [0.102, 2.055, 10.298], [5.536, 5.095, 9.734], [8.51, 10.494, 9.941], [8.586, 3.431, 10.251], [0.642, 7.769, 11.903], [7.074, 5.351, 5.486], [8.817, 5.601, 9.057], [6.775, 6.359, 13.622], [9.993, 3.36, 6.248], [0.23, 6.628, 12.972], [2.181, 1.157, 11.382], [3.708, 4.437, 5.96], [0.657, 10.02, 9.764], [3.584, 1.677, 6.569], [6.26, 6.663, 18.045], [7.146, 3.866, 6.154], [4.214, 2.829, 10.764], [4.17, 6.358, 12.745], [0.035, 7.322, 10.399], [3.598, 7.893, 12.773], [5.812, 2.971, 5.924], [7.705, 9.229, 16.265], [0.562, 7.281, 24.112], [7.566, 7.281, 24.105], [4.066, 0.662, 22.634], [5.815, 3.327, 23.735], [7.565, 0.664, 22.636], [5.815, 4.797, 22.342], [9.317, 7.326, 22.149], [9.314, 3.326, 23.741], [7.512, 5.834, 20.606], [3.955, 1.426, 17.588], [5.265, 1.446, 19.395], [1.444, 10.353, 18.648], [5.816, 7.325, 22.149], [9.316, 4.798, 22.351], [6.728, 0.484, 15.895], [9.989, 9.267, 18.424], [7.855, 0.74, 18.043], [5.783, 3.169, 20.192], [7.566, 5.912, 22.632], [7.561, 4.474, 24.162], [-0.064, 3.234, 19.367], [0.565, 5.914, 22.637], [9.203, 4.73, 20.062], [7.793, 10.987, 20.558], [7.558, 8.532, 19.835], [9.154, 1.626, 19.407], [2.062, 3.864, 19.967], [4.513, 6.005, 15.256], [0.548, 5.406, 20.587], [2.312, 2.078, 22.152], [2.314, 10.05, 22.351], [9.381, 10.214, 16.667], [5.394, 10.276, 17.384], [7.926, 3.147, 20.112], [0.563, 0.664, 22.638], [5.817, 2.074, 22.152], [6.405, 10.212, 19.161], [2.311, 7.328, 22.154], [-0.003, 1.23, 17.679], [4.065, 5.913, 22.633], [7.01, 4.774, 16.221], [4.067, 7.279, 24.107], [8.538, 1.158, 15.414], [9.314, 10.049, 22.346], [4.066, 4.472, 24.16], [3.131, 2.866, 16.372], [5.816, 10.046, 22.345], [5.988, 7.145, 19.972], [0.014, 9.095, 15.588], [0.766, 8.364, 20.498], [0.564, 2.032, 24.112], [4.96, 8.807, 19.613], [9.497, 9.065, 20.384], [2.315, 3.326, 23.738], [2.377, 2.09, 18.861], [7.564, 9.723, 24.162], [0.562, 9.724, 24.163], [2.183, 8.217, 18.317], [3.981, 3.792, 20.482], [2.807, 8.185, 20.169], [2.314, 8.577, 23.739], [4.066, 9.721, 24.161], [0.565, 4.474, 24.165], [0.069, 10.958, 20.354], [7.565, 2.031, 24.111], [4.085, 6.513, 20.494], [4.064, 2.03, 24.106], [2.315, 4.799, 22.348], [9.314, 2.077, 22.155], [5.815, 8.575, 23.735], [9.314, 8.576, 23.735], [0.308, 4.393, 15.692], [10.212, 3.432, 12.518], [0.343, 6.747, 17.131], [2.608, 10.623, 16.997], [1.155, 3.157, 17.136], [8.624, 5.352, 18.245], [1.742, 4.8, 13.557], [6.169, 10.216, 14.141], [1.977, 4.78, 18.298], [4.22, 8.131, 16.582], [8.425, 3.848, 14.317], [4.949, 4.005, 15.914], [3.131, 8.457, 14.204], [8.424, 8.26, 13.748], [1.529, 10.399, 14.02], [2.873, 10.178, 19.954], [6.03, 4.191, 18.503]]}, "run_times": ["melt and quench of 2 cells with the learned potential PET-MAD, 64 runs (161 atoms): 2,278 to 5,481 s each on 4 vCPUs (AMD EPYC, Intel Xeon).", "r²SCAN relaxation in VASP, 127 runs (161 atoms): 1,347 to 9,140 s each on 16 vCPUs (AMD EPYC, Intel Xeon).", "HSE06 single point in VASP, 4 runs (161 atoms): 1,898 to 2,344 s each on 16 vCPUs (AMD EPYC)."]}